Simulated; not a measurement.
{"material": "amorphous Ge₃₂Se₆₃S₅", "family": "selector and phase-change alloys", "design": {"base": "Se", "second": "S", "second_percent": 5, "third": "Ge", "third_percent": 32, "fourth": null, "fourth_percent": 0}, "nominal_atomic_percent": {"Ge": 32.0, "S": 5.0, "Se": 63.0}, "method": "One cell of this glass, which learned potentials quenched from the melt and DFT then relaxed. One cell's values scatter about the glass's. The melts were cooled under a load, which was chosen to bring six trial glasses near their measured densities. So fast a quench leaves more disorder than a real glass has, and the composition may really crystallise or unmix. VASP then calculated the cells in r²SCAN+rVV10 at one k-point, without spin. A cell counts as relaxed if no force is over 0.15 eV/Å. A learned potential proposes how the ions follow a strain or a field, and directions in which it slides are pinned. That can leave one cell's modulus a fifth too high. The moduli are Voigt's averages, an upper bound. Neighbours are counted within 0.4 Å of the sum of their covalent radii but not across four-membered rings, and their means are over the atoms. The mean bond length averages each kind of bond's median. The formation energy is from the elements' crystals and molecules, whose runs had their own cutoff and k-meshes, with no correction. The electrons' responses are plain r²SCAN's. The spectrum is of independent electrons on a finer mesh, with the empty bands raised by HSE06's shift. Tauc's line is fitted where α is 100,000 to 400,000 per cm. The index is at 1550 nm, from that spectrum alone. The index leaves out the defects' absorption, below the Tauc gap or under 0.25 eV in r²SCAN. A nearly gapless cell's index can be a fifth from the others'.", "check_against_measurements": {"summary": "Against measurements on chalcogenide films and glasses, this method's mean error, and its root-mean-square error in a change, were: density 3% low and 4% (32 cases, and 1 with no value); Young's modulus 14% low and 20% (32 cases); index 7% high and 11% (18 cases); dielectric constant κ 4% high and 24% (8 cases, and 2 with no value); Tauc gap 22% low and 29% (27 cases). Over amorphous materials of all sorts, they were 1% high and 2% for 50 bond lengths, and 1% high and 13% for 53 coordination numbers. Between like materials the Tauc gap did no better than predicting no change. There were too few cases to judge dielectric constant κ. No formation energy or thermal conductivity was compared.", "properties": {"density": {"bar": "met", "least_change_taken_as_resolved": "10%"}, "Young's modulus": {"bar": "missed, with an error in a change of 20%, against a bar of 13% and 44% for predicting no change", "least_change_taken_as_resolved": "22%"}, "refractive index": {"bar": "missed, with an error in a change of 11%, against a bar of 3.5% and 22% for predicting no change", "least_change_taken_as_resolved": "13%"}, "mean bond length": {"bar": "missed, with an error in a change of 2.7% among films, against a bar of 2% and 22% for predicting no change", "least_change_taken_as_resolved": "4%"}, "mean coordination number": {"bar": "missed, with an error in a change of 13% (15% among films), against a bar of 10% and 69% for predicting no change", "least_change_taken_as_resolved": "17%"}}, "failed": {"Tauc gap, between like materials": "an error in a change of 29%, against a bar of 9% and 24% for predicting no change"}}, "atoms_in_the_cell": {"Ge": 32, "S": 5, "Se": 63}, "density_g_per_cm3": 4.053, "youngs_modulus_gpa": 14.801, "mean_coordination": 2.64, "mean_bond_length_angstrom": 2.369, "formation_energy_ev_per_atom": -0.213, "static_dielectric_constant": 7.251, "refractive_index": 2.364, "tauc_gap_ev": 1.389, "bulk_modulus_gpa": 10.711, "shear_modulus_gpa": 5.829, "electronic_dielectric_constant": 5.493, "hse06_gap_between_levels_at_gamma_ev": 1.825, "failures": [], "structure_from_the_learned_potential": {"cubic_cell_side_angstrom": 14.537, "positions_angstrom": {"Ge": [[0.955, 13.525, 4.06], [12.033, 0.736, 3.992], [0.431, 2.198, 13.34], [7.921, 6.623, 7.387], [3.485, 10.674, 3.329], [13.065, 2.888, 11.034], [12.103, 1.779, 7.369], [10.621, 8.89, 6.447], [7.542, 2.787, 5.637], [3.106, 6.167, 8.291], [13.145, 11.368, 12.771], [3.391, 0.562, 5.723], [10.788, 8.732, 2.752], [0.38, 8.478, 9.409], [5.635, 6.308, 13.44], [9.878, 2.434, 9.969], [1.838, 13.413, 12.274], [3.683, 7.195, 1.972], [7.641, 3.597, 14.286], [5.554, 5.406, 5.798], [5.347, 0.054, 8.022], [5.252, 12.148, 1.301], [7.513, 0.188, 0.845], [5.148, 12.777, 10.943], [9.451, 2.82, 2.748], [13.213, 7.938, 4.16], [0.966, 5.958, 2.211], [10.902, 9.677, 13.693], [5.355, 7.159, 10.017], [11.352, 9.794, 10.079], [8.099, 0.017, 10.119], [2.269, 10.981, 9.708]], "S": [[4.112, 8.141, 8.45], [3.36, 5.303, 6.254], [10.192, 2.86, 7.8], [8.453, 12.712, 1.282], [6.967, 4.536, 7.409]], "Se": [[11.224, 12.004, 14.02], [7.66, 7.415, 9.599], [11.429, 6.562, 3.439], [8.556, 1.461, 13.687], [9.555, 8.548, 0.742], [1.085, 10.122, 7.831], [10.435, 0.184, 10.524], [7.673, 5.346, 12.662], [3.296, 10.863, 0.975], [5.228, 14.367, 0.427], [13.085, 1.015, 12.512], [10.044, 10.447, 8.159], [5.376, 3.389, 0.572], [3.081, 4.966, 2.567], [5.102, 8.187, 12.134], [4.195, 4.408, 13.361], [4.664, 11.083, 9.344], [12.78, 11.662, 10.437], [1.058, 0.338, 5.982], [9.091, 4.62, 1.275], [12.962, 8.932, 6.288], [12.943, 9.694, 2.574], [0.605, 6.7, 4.438], [12.647, 7.831, 9.794], [4.233, 13.06, 6.63], [1.291, 13.155, 9.998], [2.49, 1.059, 12.935], [0.555, 2.573, 1.162], [11.033, 4.083, 11.199], [3.879, 8.431, 4.009], [13.269, 13.317, 3.345], [9.465, 9.712, 4.515], [10.251, 6.617, 7.106], [0.278, 4.156, 11.998], [1.587, 9.33, 11.292], [6.607, 7.543, 5.661], [12.948, 2.514, 5.27], [7.542, 2.337, 10.345], [13.769, 4.5, 1.447], [9.626, 3.855, 4.813], [7.416, 12.83, 11.612], [7.616, 13.968, 7.872], [2.43, 14.337, 2.364], [4.587, 0.408, 10.229], [7.647, 1.265, 2.962], [13.177, 9.071, 13.366], [4.46, 2.09, 7.174], [0.256, 12.672, 13.865], [7.18, 11.231, 0.252], [11.324, 1.597, 1.921], [9.671, 9.286, 11.693], [13.877, 2.35, 8.85], [5.409, 12.034, 3.661], [11.671, 13.976, 7.101], [3.761, 1.381, 3.531], [5.933, 3.956, 4.048], [3.733, 12.038, 12.683], [0.782, 6.234, 8.638], [1.498, 11.212, 4.512], [1.686, 7.769, 0.805], [4.332, 5.012, 9.974], [10.255, 14.324, 5.27], [5.859, 7.307, 1.051]]}}, "structure_relaxed_by_dft": {"cubic_cell_side_angstrom": 14.512, "positions_angstrom": {"Ge": [[0.949, 13.52, 4.09], [12.002, 0.76, 3.994], [0.457, 2.183, 13.339], [7.926, 6.601, 7.317], [3.487, 10.648, 3.331], [13.036, 2.88, 11.035], [12.026, 1.799, 7.365], [10.606, 8.915, 6.412], [7.542, 2.768, 5.616], [3.097, 6.177, 8.273], [13.116, 11.364, 12.75], [3.409, 0.567, 5.711], [10.737, 8.713, 2.721], [0.373, 8.486, 9.395], [5.621, 6.3, 13.392], [9.836, 2.439, 9.988], [1.863, 13.383, 12.29], [3.663, 7.184, 1.94], [7.622, 3.568, 14.227], [5.535, 5.367, 5.777], [5.34, 0.02, 8.036], [5.248, 12.106, 1.273], [7.524, 0.161, 0.84], [5.17, 12.728, 10.974], [9.421, 2.787, 2.745], [13.185, 7.963, 4.122], [0.924, 5.982, 2.148], [10.876, 9.636, 13.651], [5.372, 7.198, 9.977], [11.326, 9.804, 10.048], [8.096, 14.487, 10.134], [2.311, 10.965, 9.716]], "S": [[4.115, 8.151, 8.387], [3.344, 5.252, 6.26], [10.125, 2.903, 7.814], [8.419, 12.638, 1.32], [6.967, 4.525, 7.402]], "Se": [[11.198, 11.967, 14.029], [7.674, 7.431, 9.521], [11.391, 6.562, 3.463], [8.612, 1.439, 13.681], [9.548, 8.436, 0.691], [1.108, 10.134, 7.831], [10.433, 0.186, 10.52], [7.674, 5.333, 12.616], [3.273, 10.825, 0.978], [5.241, 14.335, 0.399], [13.105, 0.979, 12.484], [10.058, 10.497, 8.122], [5.36, 3.383, 0.541], [3.021, 4.955, 2.51], [5.164, 8.229, 12.104], [4.201, 4.381, 13.277], [4.718, 11.051, 9.349], [12.751, 11.681, 10.411], [1.073, 0.368, 6.003], [9.001, 4.601, 1.299], [12.946, 9.023, 6.223], [12.894, 9.679, 2.484], [0.606, 6.732, 4.391], [12.617, 7.839, 9.744], [4.21, 13.018, 6.633], [1.323, 13.134, 10.009], [2.527, 1.031, 13.015], [0.533, 2.586, 1.187], [10.995, 4.064, 11.265], [3.859, 8.393, 3.997], [13.218, 13.289, 3.426], [9.416, 9.723, 4.484], [10.265, 6.638, 7.074], [0.304, 4.133, 11.982], [1.587, 9.319, 11.287], [6.606, 7.499, 5.583], [12.92, 2.537, 5.291], [7.485, 2.283, 10.339], [13.689, 4.482, 1.486], [9.595, 3.883, 4.784], [7.429, 12.804, 11.677], [7.591, 13.837, 7.9], [2.397, 14.308, 2.373], [4.599, 0.387, 10.259], [7.675, 1.165, 2.996], [13.152, 9.044, 13.29], [4.5, 2.078, 7.177], [0.253, 12.656, 13.86], [7.182, 11.147, 0.269], [11.32, 1.62, 1.907], [9.625, 9.309, 11.655], [13.815, 2.35, 8.842], [5.436, 11.993, 3.63], [11.58, 13.978, 7.095], [3.769, 1.379, 3.519], [5.878, 3.913, 4.022], [3.725, 11.952, 12.683], [0.767, 6.255, 8.598], [1.504, 11.199, 4.517], [1.692, 7.804, 0.75], [4.332, 5.052, 9.972], [10.182, 14.366, 5.252], [5.85, 7.292, 1.041]]}}, "run_times": ["melt and quench on a learned NEP in LAMMPS, and an anneal on PET-MAD-S 1.6, 6 runs (100 atoms): 1,038 to 1,108 s each on 4 vCPUs (AMD EPYC).", "r²SCAN+rVV10 relaxation in VASP, 6 runs (100 atoms): 473 to 1,585 s each on 16 vCPUs (AMD EPYC).", "r²SCAN response to a field in VASP, 4 runs (100 atoms): 1,676 to 2,338 s each on 16 vCPUs (AMD EPYC).", "r²SCAN+rVV10 force constants in VASP, 4 runs (100 atoms): 725 to 832 s each on 16 vCPUs (AMD EPYC).", "r²SCAN+rVV10 elastic constants in VASP, 6 runs (100 atoms): 1,260 to 1,879 s each on 16 vCPUs (AMD EPYC).", "HSE06 levels in VASP, 4 runs (100 atoms): 149 to 215 s each on 16 vCPUs (AMD EPYC, Intel Xeon).", "r²SCAN optical spectrum in VASP, 4 runs (100 atoms): 502 to 807 s each on 16 vCPUs (AMD EPYC, Intel Xeon)."]}